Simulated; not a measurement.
{"formula": "Cu3VTe4", "space_group": "P-43m", "property": "point defect", "of": {"defect": "Te vacancy"}, "method": {"name": "HSE06 supercell at one k-point, with the atoms held where r²SCAN+rVV10 left them after a search in PBEsol, and corrected for its size", "program": "VASP 6.6.1, with our DFT code for the band gap and the permittivities, and pydefect 0.10.1 for the correction", "known_error": "Seven anion vacancies' levels were 0.5 eV from measured ones on average."}, "notes": ["Charges from +2 to 0 were calculated, in a supercell of 48 atoms whose images lie 10.1 Å apart. There, at one mean-value k-point, away from Γ, VASP relaxed seven defect structures with PBEsol, and then, with r²SCAN+rVV10, the best at each charge that the defect held. A relaxation stops, often at its first step in the second functional, once it is predicted to gain under 4 meV more in the first or 8 meV in the second, and that gain is counted. One that runs out of steps may have up to 50 meV left. The size correction (after Kumagai and Oba) uses a static permittivity of 11.4.", "The remaining notes are on the crystal's structure and ground state.", "r²SCAN+rVV10 puts Cu's and Ag's filled d levels too high, so such a compound's gap is typically 0.6 to 1.1 eV too narrow, and can close."], "caution": "Some of these results are doubtful; see the notes after them.", "structure": {"cell": {"a": 5.846}, "sites": [["Cu", "3c", 0, 0.5, 0.5], ["V", "1b", 0.5, 0.5, 0.5], ["Te", "4e", 0.2467, 0.2467, 0.2467]], "relaxed_in": "r²SCAN+rVV10", "starting_structure": "a calculated one from the Materials Project"}, "values": {"host_band_gap_eV": 1.1, "stable_charges": null, "transition_levels": [{"charges": "+1/0", "above_valence_band_eV": null, "below_conduction_band_eV": null}]}, "ground_state": {"method": "r²SCAN+rVV10", "program": "our DFT code", "energy_above_hull_meV_per_atom": 0, "magnetic_order": "none"}, "notes_on_the_results": {"notes": ["VASP then ran HSE06 on two of the defect's structures and on the perfect cell, with the atoms held. Those are the states that were stable in r²SCAN or might become so, and the hybrid hasn't tested any other charge. The valence-band top is the perfect cell's highest level, moved by r²SCAN's step from its k-point to the true top, and the gap of 1.1 eV is HSE06's by our DFT code. These values leave out spin–orbit coupling, which narrows the ground state's gap by 0.09 eV.", "The study in r²SCAN has these doubts. A separate search, for the crystal's doping limits, found this defect lower, with a formation energy at the valence-band top of 3.96 eV at a charge of −1. So which charges are stable isn't settled, nor is any level or energy that this undercuts. The hybrid ran only on its structures, so a level beside a charge of −1 isn't settled here either.", "As the Fermi level rises through the gap, the defect's charge seems to go from +1 to 0. (+1/0) isn't settled, and came out 0.89 eV above the valence-band top and 0.21 eV below the conduction-band bottom. No negative state was found to be stable in the gap.", "Counting from the valence-band top, the study from r²SCAN+rVV10's energies, in the same gap, has (+1/0) at 0.64 eV.", "At a charge of +1, with one unpaired electron and 50% of the atoms' spin on four V, its 3 nearest Cu (at first 2.54 Å away) move about 0.35 Å outwards, and its nearest V (at first 2.56 Å away) moves about 0.15 Å outwards. At a charge of 0, its 3 nearest Cu (at first 2.54 Å away) move about 0.65 Å inwards, and its nearest V (at first 2.56 Å away) moves about 0.2 Å outwards.", "At a charge of 0, HSE06 leaves a force of 0.8 eV/Å, net of any in the perfect cell, on an atom, so that state might gain up to some tenths of an eV by relaxing.", "At a charge of +1 the host's own atoms have taken moments in the hybrid, which the runs without spin lack. That can make it far too stable, so these levels and energies can't be trusted. No run was made at a negative charge, since the search stops where PBEsol shows no level of the defect's own for more electrons, so such a state isn't ruled out."]}, "run_times": {"this_property": ["Our DFT code, r²SCAN single point, 2 runs (8 atoms): 5 s (54 k-points) and 9 s (256 k-points) on 4 vCPUs (Intel Xeon).", "Our DFT code, r²SCAN single point with band energies (8 atoms, 108 k-points, bands at 51 k-points): 8 s on 16 vCPUs (Intel Xeon).", "Our DFT code, r²SCAN single point with band energies, 2 runs (8 atoms): 7 s (108 k-points, bands at 44 k-points) and 7 s (5×5×5 k-mesh, bands at 4 k-points) on 4 vCPUs.", "Our DFT code, HSE06 single point with band energies (8 atoms, 5×5×5 k-mesh, bands at 4 k-points): 96 s on 16 vCPUs (AMD EPYC).", "Our DFT code, HSE06 single point (8 atoms, 5×5×5 k-mesh): 23 s on 16 vCPUs (AMD EPYC).", "Our DFT code, r²SCAN DFPT Γ-point phonons, permittivity and Born charges with their ground state (8 atoms, 108 k-points, further k-points of its own for the field's response): 1.8 min on 4 vCPUs (Intel Xeon 6975P-C).", "pydefect, finite-size charge corrections, 8 runs: 2 to 3 s each on 4 vCPUs (AMD EPYC), summing to 18 s.", "Its runs, timed or not, include those on the perfect crystal, and the semilocal search for the defect's structures."]}}